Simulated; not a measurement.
{"formula": "Ba9As4S15", "space_group": "R3m", "property": "electric field gradients and quadrupole couplings", "method": {"name": "r²SCAN+rVV10", "program": "dft", "known_error": "In our tests on 74 crystals, 83 quadrupole couplings of various elements lay typically 10% from the measured ones, and within 25% four times in five, though small ones can be far off."}, "notes": ["The gradients are for atoms at rest. Vzz is the tensor's principal value of largest size. A coupling is the size of eQVzz/h, for the isotope's tabulated quadrupole moment Q (Stone, IAEA, INDC(NDS)-0833, 2021). A site's number counts its element's sites in the structure's order.", "The remaining notes are on the crystal's structure and ground state.", "The gap in r²SCAN+rVV10 is typically 20 to 30% too narrow, by our tests."], "caution": "Some of these results are doubtful; see the notes after them.", "values": {"sites": {"Ba1": {"Vzz_1e21_V_per_m2": -4.77, "asymmetry": 0.84, "isotope": "137Ba", "quadrupole_coupling_size_MHz": 27.2, "highest_NQR_line_MHz": 15.1}, "Ba2": {"Vzz_1e21_V_per_m2": -8.56, "asymmetry": 0.69, "isotope": "137Ba", "quadrupole_coupling_size_MHz": 48.8, "highest_NQR_line_MHz": 26.3}, "As1": {"Vzz_1e21_V_per_m2": -17.9, "asymmetry": 0.0, "Vzz_axis": "along c", "isotope": "75As", "quadrupole_coupling_size_MHz": 135, "highest_NQR_line_MHz": 67.3}, "As2": {"Vzz_1e21_V_per_m2": -16.4, "asymmetry": 0.04, "Vzz_axis": "at 61° to its shortest bond (to S)", "isotope": "75As", "quadrupole_coupling_size_MHz": 123, "highest_NQR_line_MHz": 61.7}, "S1": {"Vzz_1e21_V_per_m2": 1.0, "asymmetry": 0.69, "isotope": "33S", "quadrupole_coupling_size_MHz": 1.68, "highest_NQR_line_MHz": 0.904}, "S2": {"Vzz_1e21_V_per_m2": 15.7, "asymmetry": 0.01, "isotope": "33S", "quadrupole_coupling_size_MHz": 26.4, "highest_NQR_line_MHz": 13.2}, "S3": {"Vzz_1e21_V_per_m2": 15.7, "asymmetry": 0.02, "isotope": "33S", "quadrupole_coupling_size_MHz": 26.3, "highest_NQR_line_MHz": 13.1}, "S4": {"Vzz_1e21_V_per_m2": 16.6, "asymmetry": 0.09, "isotope": "33S", "quadrupole_coupling_size_MHz": 27.8, "highest_NQR_line_MHz": 13.9}}}, "structure": {"cell": {"a": 18.837, "c": 8.073}, "sites": [["Ba", "9b", 0.0854, 0.9146, 0], ["Ba", "18c", 0.1063, 0.4251, 0.1574], ["As", "3a", 0, 0, 0.5994], ["As", "9b", 0.1937, 0.8063, 0.7281], ["S", "9b", 0.1468, 0.8532, 0.2972], ["S", "9b", 0.2514, 0.7486, 0.8905], ["S", "9b", 0.2711, 0.7289, 0.3926], ["S", "18c", 0.02, 0.4188, 0.5018]], "relaxed_in": "r²SCAN+rVV10", "starting_structure": "a guess, made by putting other elements into another crystal's structure, and relaxing or resizing it with learned potentials"}, "ground_state": {"method": "r²SCAN+rVV10", "program": "dft", "energy_above_hull_meV_per_atom": 7, "magnetic_order": "none"}, "notes_on_the_results": {"notes": ["By Löwdin's projections, As1's p orbital along the axis of Vzz holds 1.16 electrons, and the two across it 0.82 each on average; As2's p orbital along the axis of Vzz holds 1.11 electrons, and the two across it 0.82 each on average. These counts move charge from anions to cations, so they compare only between sites with like neighbours, and to about 0.03 electron. In our tests such counts followed large changes of a gradient, but not always those of about 10%.", "Where the asymmetry is near 1, Vzz's sign and axis say little."]}, "run_times": {"this_property": ["r²SCAN+rVV10 single point with electric field gradients (28 atoms, 54 k-points): 29 s on 16 vCPUs (AMD EPYC).", "r²SCAN+rVV10 single point (28 atoms, 54 k-points): 43 s on 16 vCPUs (AMD EPYC).", "Together these used 19 vCPU-minutes."]}}